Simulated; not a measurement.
{"formula": "TiFe2P2", "space_group": "P-3m1", "property": "magnetic moments under pressure", "method": {"name": "r²SCAN, from cells of slightly less and more volume with the shape and atoms relaxed, at 0 K", "program": "dft", "known_error": "In our tests of r²SCAN on three strongly magnetic metals, the net moment's fall with pressure was within 12% of the measured one in two of them, but three times too small in YFe₂, and in 29 crystals whose d ln m/d ln V was 1 or more, another meta-GGA found no magnetic order in half, and typically differed by a factor of two in the rest."}, "notes": ["The remaining notes are on the crystal's structure and ground state.", "r²SCAN puts the magnetic metals Cr, Fe and Co too low in energy beside many of their compounds, so one that has been made can seem unstable, most of all where that element is among its competing phases.", "r²SCAN can give a metal moments that are too large, or that the real one lacks, and can choose the wrong order."], "caution": "The crystal's structure or ground state is in some doubt; see the notes after the results.", "values": {"log_moment_slope_with_log_volume": 2.74, "hydrostatic_bulk_modulus_GPa": 119}, "structure": {"cell": {"a": 3.704, "c": 5.725}, "sites": [["Ti", "1a", 0, 0, 0], ["Fe", "2d", "1/3", "2/3", 0.3478], ["P", "2d", "1/3", "2/3", 0.7448]], "relaxed_in": "r²SCAN", "starting_structure": "a guess, made by putting other elements into a known structure and scaling its cell"}, "ground_state": {"method": "r²SCAN", "program": "dft", "energy_above_hull_meV_per_atom": 139, "magnetic_order": "antiferromagnetic"}, "notes_on_the_results": {"notes": ["With 2% less and more volume (steps of 0.02 in ln V), and the shape and atoms relaxed, in the same magnetic order, the pressure changes by +2.44 and −2.30 GPa, which is a bulk modulus of 119 GPa. Each 1% of volume changes a by 0.35% and c by 0.31%.", "The integral of the spin density's size, which is 0.93 μB per atom, changes by −5.81% when squeezed and by +5.13% when stretched, so d ln m/d ln V is 2.74.", "The remaining notes are on the crystal's structure and ground state.", "In its magnetic order, a distortion strains the crystal by up to 0.3%, which is averaged out in the structure that is given."]}, "run_times": {"this_property": ["r²SCAN relaxation in a fixed cell, 9 runs (10 atoms, 640 k-points, spin-polarised): from 18 s (2 steps) to 69 s (3 steps) on 16 vCPUs, summing to 6.3 min."]}}